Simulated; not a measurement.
{"formula": "SrPd4Ga6", "space_group": "P-6m2", "property": "relaxed structure and formation energy", "method": {"name": "r²SCAN", "program": "dft", "known_error": "On alloys and other crystals with few anions or none in our tests, it missed measured formation enthalpies by 0.05 eV per atom and volumes by 1.5% on average. Its competing phases and elements may have used any of our builds. Put on one zero, their energies agreed within 0.13 meV per atom in nine of ten, but about one magnetic run in fifty ended in another state."}, "notes": ["A learned potential took the relaxation's first steps, and DFT finished it. No distortion of lower symmetry was looked for, except any that an order of spins or orbitals brings, so the crystal may be unstable against one.", "The hull is built from a list of measured and predicted phases of these elements, in the same method. Most of those were relaxed by a learned potential and then loosely by DFT, which in a few left the potential's cell as it was.", "In our tests the cohesive energies of 22 transition metals missed by 0.4 eV per atom on average, and a compound carries its elements' errors in proportion.", "The states at the Fermi level are averaged over about 0.1 eV.", "A label such as Pd1 counts that element's sites, in the structure's order.", "The formation energy is relative to fcc Sr (ferromagnetic in r²SCAN, unlike the real metal; the moments lower that metal by about 8 meV per Sr atom), fcc Pd (ferromagnetic in r²SCAN, unlike the real metal; the moments lower that metal by about 10 meV per Pd atom) and α-Ga.", "Our list of phases has no other structure of this formula, so none was compared."], "values": {"formation_energy_eV_per_atom": -0.608, "energy_above_hull_meV_per_atom": 49, "cohesive_energy_eV_per_atom": 3.81, "band_gap_eV": 0.0, "states_at_fermi_level_per_eV_per_atom": 0.3, "unenhanced_sommerfeld_coefficient_mJ_per_K2_per_mol_of_atoms": 0.7, "density_g_per_cm3": 8.1, "volume_Å3_per_atom": 17.37, "magnetic_order": "none", "dimensions_of_bonding": 3, "is_polar": false, "nearest_neighbours_Å": {"Pd–Ga": 2.56, "Sr–Ga": 3.27}, "neighbours": {"Sr": "12 Ga (6 at 3.27 and 6 at 3.69 Å) and 6 Pd at 3.32 Å", "Pd1": "9 Ga (3 at 2.56 and 6 at 2.66 Å) [tricapped trigonal prism]", "Pd2": "6 Ga (2 at 2.58 and 4 at 2.63 Å), 2 Pd at 2.82 Å and 2 Sr at 3.32 Å", "Ga1": "5 Pd (1 at 2.56 and 4 at 2.63 Å), 6 Ga (2 at 2.89 and 4 at 3.05 Å) and 2 Sr at 3.69 Å", "Ga2": "4 Pd (2 at 2.58 and 2 at 2.66 Å), 6 Ga (2 at 2.92 and 4 at 3.05 Å) and 2 Sr at 3.27 Å"}, "lowest_mixture_of_other_formulas": [{"formula": "PdGa", "space_group": "P2_13", "share_of_atoms": 0.545, "formation_energy_eV_per_atom": -0.656, "structure_is_from": "the Materials Project"}, {"formula": "SrPdGa3", "space_group": "Cmcm", "share_of_atoms": 0.455, "formation_energy_eV_per_atom": -0.659, "structure_is_from": "the Materials Project"}], "energy_above_that_mixture_meV_per_atom": 49}, "structure": {"cell": {"a": 7.329, "c": 4.107}, "sites": [["Sr", "1a", 0, 0, 0], ["Pd", "1c", "1/3", "2/3", 0], ["Pd", "3k", 0.7949, 0.2051, 0.5], ["Ga", "3j", 0.5352, 0.4648, 0], ["Ga", "3k", 0.2007, 0.7993, 0.5]], "relaxed_in": "r²SCAN", "before_relaxation": {"source": "a calculated one from the Alexandria database", "space_group": "P-6m2", "cell": {"a": 7.395, "c": 4.16}, "sites": [["Sr", "1a", 0, 0, 0], ["Pd", "1c", "1/3", "2/3", 0], ["Pd", "3k", 0.7954, 0.2046, 0.5], ["Ga", "3j", 0.5359, 0.4641, 0], ["Ga", "3k", 0.2, 0.8, 0.5]]}}, "notes_on_the_results": {"notes": ["The relaxed crystal is itself among the listed phases, one from Alexandria.", "No lower state came from starting with parallel spins."]}, "run_times": {"relaxation_and_ground_state": ["The learned potential PET-MAD, first guess at the structure, which DFT may not use (11 atoms): 9 s on 4 vCPUs (AMD EPYC).", "r²SCAN single point, 5 runs (11 atoms): from 19 s (225 k-points, light settings) to 37 s (225 k-points, spin-polarised, light settings) on 4 vCPUs (Intel Xeon), summing to 2.1 min.", "r²SCAN relaxation, 2 runs (11 atoms): 15 s (225 k-points, 5 steps) and 48 s (588 k-points, 4 steps) on 4 vCPUs.", "r²SCAN single point with band energies (11 atoms, 270 k-points, bands at 120 k-points): 29 s on 4 vCPUs (AMD EPYC 9R05).", "Together these used 15 vCPU-minutes."]}}